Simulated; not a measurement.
{"formula": "Nd2Zr2O7", "space_group": "Fd-3m", "property": "sound speeds, the Debye temperature, and rough estimates of the thermal conductivity", "method": {"name": "Christoffel's equation for sound, starting from the crystal as relaxed in r²SCAN", "program": "VASP 6.6.1", "run_in": "r²SCAN", "by_quantity": ["Debye temperature, longitudinal speed of sound, transverse speed of sound: r²SCAN, from the elastic constants"], "in_general": "The elastic constants, from strained cells in the ground state's own method, give the speeds and the Debye temperature. Cahill's model gives the conductivity of a glass, and Slack's formula a rough one for the crystal, with no scattering calculated and the anharmonicity guessed from Poisson's ratio. In our test on 51 measured crystals, with r²SCAN's elastic constants, Slack's was typically off by a factor of 2.6, either way. The ground state's own program gives the stresses. Our own scripts fit the elastic constants to them, and apply the published formulas.", "caveats": ["Our PAW files hold the 4f electrons of Nd in the core, as those of a trivalent ion, so its 4f moments and levels are left out unless a method treats that shell by name."]}, "values": {"longitudinal_sound_speed_of_a_polycrystal_in_km/s": 6.9, "shear_sound_speed_of_a_polycrystal_in_km/s": 3.87, "Debye_mean_of_the_sound_speeds_in_km/s": 4.3, "highest_sound_speed_in_any_direction_in_km/s": 6.92, "lowest_sound_speed_in_any_direction_in_km/s": 3.83, "acoustic_impedance_of_a_polycrystal_in_MRayl": 43.6, "Debye_temperature_from_the_elastic_constants_in_K": 532, "least_lattice_thermal_conductivity_at_300_K_by_Cahill's_model_in_W/(m_K)": 1.16, "lattice_thermal_conductivity_at_300_K_by_Slack's_formula_in_W/(m_K)": 10.0}, "structure": {"origin_choice": 2, "cell": {"a": 10.706}, "sites": [["Nd", "16c", 0, 0, 0], ["Zr", "16d", 0.5, 0.5, 0.5], ["O", "8a", 0.125, 0.125, 0.125], ["O", "48f", 0.4156, 0.125, 0.125]], "relaxed_in": "r²SCAN", "starting_structure": "a measured one from the Crystallography Open Database"}, "notes_on_the_results": {"notes": ["Sound, from the elastic constants by VASP's r²SCAN: in a polycrystal 6.90 km/s lengthwise and 3.87 in shear, from a bulk modulus of 175 GPa, a shear modulus of 94.4 GPa and a density of 6.31 g/cm³. Its acoustic impedance is 43.6 MRayl.", "The three waves' speeds in km/s are 6.88, 3.89 and 3.89 along a. Over all directions they range from 3.83 to 6.92.", "Debye temperature: 532 K, from a mean speed of 4.30 km/s, which is over the single crystal's directions and weights the slowest waves most.", "Cahill's model gives 1.16 W/(m K) at 300 K for the conductivity that its lattice would have as a glass, which is roughly the least that it could have.", "Slack's formula gives 10 W/(m K) at 300 K, for 22 atoms in the primitive cell and a Grüneisen parameter of 1.61, which is only guessed from Poisson's ratio, 0.27. No scattering of phonons was calculated."]}, "run_times": {"this_calculation": ["The learned potential PET-OMat, finite-difference Hessian to precondition DFT's relaxation, 2 runs (22 atoms): 14 s each on 4 vCPUs (AMD EPYC).", "VASP, r²SCAN relaxation in a fixed cell for the elastic constants, 2 runs (22 atoms, 4×4×4 k-mesh, 3 steps): 6.6 to 12 min each on 16 vCPUs (AMD EPYC).", "Together these used 5.0 vCPU-hours."]}}